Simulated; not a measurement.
{"formula": "Sr2InRhO6", "space_group": "P2_1/c", "property": "band gap and magnetic moments under pressure", "method": {"name": "r²SCAN, from cells of slightly less and more volume with the shape and atoms relaxed, at 0 K", "program": "dft", "known_error": "In our tests of r²SCAN on nine mostly stiff crystals without moments, the gap's dE/d ln V was on average 1.0 eV from the measured one and its dE/dP 7 meV per GPa, though a soft crystal's error per GPa can be many times that, and those tests say nothing of a magnet's slopes."}, "notes": ["The remaining notes are on the crystal's structure and ground state.", "r²SCAN can choose the wrong magnetic order, or give one to a crystal that really has none."], "caution": "Some of these results are doubtful; see the notes after them.", "values": {"gap_slope_with_pressure_meV_per_GPa": -6.9, "gap_slope_with_log_volume_eV": 1.05, "least_direct_gap_slope_with_log_volume_eV": 0.93, "log_moment_slope_with_log_volume": 0.25, "hydrostatic_bulk_modulus_GPa": 152}, "structure": {"cell": {"a": 5.674, "b": 5.7, "c": 9.81, "beta": 124.75}, "sites": [["Sr", "4e", 0.2566, 0.0327, 0.751], ["In", "2a", 0, 0, 0], ["Rh", "2d", 0.5, 0, 0.5], ["O", "4e", 0.1887, 0.0186, 0.2592], ["O", "4e", 0.2673, 0.702, 0.0336], ["O", "4e", 0.3356, 0.2235, 0.0413]], "relaxed_in": "r²SCAN", "starting_structure": "a calculated one from the Alexandria database"}, "ground_state": {"method": "r²SCAN", "program": "dft", "energy_above_hull_meV_per_atom": 0, "band_gap_eV": 0.17, "magnetic_order": "antiferromagnetic", "kind_of_order_is_decided_in_this_method": false}, "notes_on_the_results": {"notes": ["With 1% less and more volume (steps of 0.01 in ln V), and the shape and atoms relaxed, in the same magnetic order, the pressure changes by +1.56 and −1.49 GPa, which is a bulk modulus of 152 GPa. Each 1% of volume changes a by 0.30%, b by 0.39% and c by 0.31%, and the angles too.", "The r²SCAN gap changes by −10 meV when squeezed and by +11 meV when stretched, so dE/d ln V is 1.05 eV and dE/dP is −6.9 meV per GPa.", "The least direct gap changes by −9 meV when squeezed and by +10 meV when stretched, so its dE/d ln V is 0.93 eV and its dE/dP is −6.1 meV per GPa.", "The integral of the spin density's size, which is 0.20 μB per atom, changes by −0.25% when squeezed and by +0.25% when stretched, so d ln m/d ln V is 0.25.", "A slope of under 1 eV in the volume is within the method's error, so even its sign is unsure.", "The remaining notes are on the crystal's structure and ground state.", "The magnetic order is undecided, since the lowest states are too close to rank with confidence.", "Without a U, the gap in r²SCAN of a compound with moments on an open d shell can be several times too narrow.", "The ground state leaves out spin–orbit coupling, which is strong on Rh, and can change or remove the moments, and with them the order and any gap."]}, "run_times": {"this_property": ["r²SCAN relaxation in a fixed cell, 9 runs (40 atoms, 90 k-points, spin-polarised): from 64 s (1 step) to 3.0 min (6 steps) on 16 vCPUs (AMD EPYC), summing to 18 min.", "r²SCAN single point with band energies, 3 runs (40 atoms, 90 k-points, spin-polarised): from 2.2 min to 2.5 min (both of those: bands at 157 k-points) on 16 vCPUs (AMD EPYC), summing to 7.3 min.", "Together these used 6.8 vCPU-hours."]}}